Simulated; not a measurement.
{"formula": "Ti2MnNiRh2Al2", "space_group": "P-4m2", "property": "magnetic moments under pressure", "method": {"name": "r²SCAN, from cells of slightly less and more volume with the shape and atoms relaxed, at 0 K", "program": "dft", "known_error": "In our tests of r²SCAN on three strongly magnetic metals, the net moment's fall with pressure was within 12% of the measured one in two of them, but three times too small in YFe₂, and in 29 crystals whose d ln m/d ln V was 1 or more, another meta-GGA found no magnetic order in half, and typically differed by a factor of two in the rest."}, "caution": "The crystal's structure or ground state is in some doubt; see the notes after the results.", "structure": {"cell": {"a": 4.195, "c": 6.02}, "sites": [["Ti", "2g", 0, 0.5, 0.2412], ["Mn", "1a", 0, 0, 0], ["Ni", "1c", 0.5, 0.5, 0.5], ["Rh", "1b", 0.5, 0.5, 0], ["Rh", "1d", 0, 0, 0.5], ["Al", "2g", 0, 0.5, 0.7517]], "relaxed_in": "r²SCAN", "starting_structure": "a calculated one from the Open Quantum Materials Database"}, "values": {"log_moment_slope_with_log_volume": 18.7, "hydrostatic_bulk_modulus_GPa": 198}, "ground_state": {"method": "r²SCAN", "program": "dft", "energy_above_hull_meV_per_atom": 0, "magnetic_order": "ferrimagnetic", "kind_of_order_is_decided_in_this_method": false}, "notes_on_the_results": {"notes": ["With 2% less and more volume (steps of 0.02 in ln V), and the shape and atoms relaxed, in the same magnetic order, the pressure changes by +4.15 and −3.78 GPa, which is a bulk modulus of 198 GPa. Each 1% of volume changes a by 0.33% and c by 0.33%.", "The integral of the spin density's size, which is 0.08 μB per atom, changes by −35.30% when squeezed and by +39.39% when stretched, so d ln m/d ln V is 18.67. The net moment changes by −0.074 and +0.069 μB per formula unit.", "The remaining notes are on the crystal's structure and ground state.", "DFT often gives a metal weak moments that the real one lacks, so this one's may not be real."]}, "run_times": {"this_property": ["r²SCAN relaxation in a fixed cell, 5 runs (8 atoms, 810 k-points, spin-polarised): from 13 s (3 steps) to 23 s (4 steps) on 16 vCPUs, summing to 89 s."]}}